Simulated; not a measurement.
{"formula": "AuSn5P4", "space_group": "I4/mmm", "property": "optical response and colour of a metal", "method": {"name": "r²SCAN", "program": "dft", "known_error": "In our tests on 21 metals, its reflectance near 633 nm missed the measured one by 4 percentage points in the median, but by 19 to 28 in copper, TiN and AuAl₂, and in an earlier test by 38 in VN."}, "notes": ["The spectrum is that of independent particles, without local fields or spin–orbit coupling. The free electrons' damping isn't calculated, but taken as 0.1 eV. The transitions between bands are smeared by 0.1 eV, and their lifetimes, which would smooth peaks and dips, are left out.", "A reflectance is a flat surface's at normal incidence, and the colour is that of its mirror reflection in daylight. They and ε are means over polarisations. The film is free-standing and has that mean ε, and the sunlight is AM1.5G. The sphere is far smaller than the wavelength, and a value for a range is a mean over photon energy. The dip is the lowest clear local minimum from 390 to 750 nm, and its place is only rough.", "The lowest plasmon is taken as the first energy at which ε₁ rises through zero with an ε₂ under 2, or under 5 if that zero is sharp. The strongest peak of energy loss can lie far higher. Over 8 eV ε₁ often grazes zero, so the plasmon can be many eV wide, and another zero could have counted. Its energy hasn't been tested against measurement."], "values": {"unscreened_plasma_energy_of_free_electrons_eV": 6.86, "least_unscreened_plasma_energy_over_polarisations_eV": 4.71, "polarisation_of_plasmon_and_onset": "across c", "lowest_plasmon_eV": 15.92, "interband_onset_eV": null, "reflectance_percent": {"450 nm": 70, "550 nm": 68, "633 nm": 70, "650 nm": 70}, "permittivity_at_633_nm": {"ε1": -15, "ε2": 32}, "dip_in_reflectance": {"wavelength_nm": 560, "reflectance_percent": 68}, "interband_ε2": {"0.5 eV": 58, "0.75 eV": 40, "1 eV": 48, "1.25 eV": 50, "1.5 eV": 39, "2 eV": 30, "3 eV": 18, "5 eV": 4.1}, "plasmonic_quality_−ε1/ε2_at_633_nm": 0.47, "colour_CIELAB": {"L*": 86, "a*": 1, "b*": -1, "C*": 2}, "sunlight_absorbed_by_an_opaque_piece_percent": 27, "daylight_through_a_10_nm_film_percent": 13, "width_of_hyperbolic_range_eV": 0.0, "absorption_of_a_small_sphere_in_water_um2_per_um3": {"400 to 700 nm": 9.0, "700 to 1350 nm": 3.0}, "mean_interband_ε2_from_800_to_2500_nm": 46}, "structure": {"cell": {"a": 3.944, "c": 27.982}, "sites": [["Au", "2a", 0, 0, 0], ["Sn", "2b", 0, 0, 0.5], ["Sn", "4e", 0, 0, 0.1024], ["Sn", "4e", 0, 0, 0.3001], ["P", "4e", 0, 0, 0.2001], ["P", "4e", 0, 0, 0.398]], "relaxed_in": "r²SCAN", "starting_structure": "a calculated one from the Alexandria database"}, "ground_state": {"method": "r²SCAN", "program": "dft", "energy_above_hull_meV_per_atom": 62, "magnetic_order": "none"}, "notes_on_the_results": {"notes": ["The free electrons' plasma energy is 6.86 eV (7.7 across c and 4.7 along c). The plasmon is given for light polarised across c, where the crystal conducts best. With the transitions between bands, the lowest plasmon lies at 15.92 eV, where that polarisation's ε₁ rises through zero and ε₂, with the free electrons' part, is 0.37.", "Up to 8 eV, the mean ε₂ of the transitions between bands has a local peak of 50 at 1.2 eV. For light polarised across c, the ε₂ of the transitions between bands is already over 1 at 0.3 eV, the lowest energy that is looked at, so no onset is given. A clear window, in which it stays under 1 just above the plasmon, is looked for only where the plasmon lies under 5 eV.", "At 633 nm, depending on the polarisation, it reflects 68% across c and 73% along c, a contrast of 5 points.", "The absorption of a small sphere of it in water has no strong, clear peak between 0.5 and 5 eV, but rises to 126 μm² per μm³ by 5 eV. The sphere's plasmon needs ε₁ near −3.5 and a small ε₂.", "From 0.79 eV to 1.24 eV, ε₁ is negative for one polarisation and positive for another. But to count as hyperbolic it has to be larger in size than ε₂ in both, and no such range is 0.05 eV wide. Within that stretch it comes nearest at 0.96 eV, where ε is −39 + 45i across c and 14 + 65i along c."]}, "run_times": {"this_property": ["r²SCAN single point with independent-particle optics (10 atoms, 256 k-points, 128-point k-mesh for the optics, 119 bands, k·p interpolation between the k-points): 51 s on 4 vCPUs (AMD EPYC)."]}}